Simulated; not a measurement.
{"material": "Be on InGaP₂(110)", "family": "semiconductors under one contact", "design": {"semiconductor": "InGaP2", "face": "(110)", "contact": "Be"}, "name": "Be on InGaP₂(110)", "semiconductor": "InGaP2", "semiconductor_face": "(110)", "contact": "Be", "contact_structure": "hcp", "contact_space_group": "P6_3/mmc", "spin": "none, so any magnetic order is left out", "terminating_element": null, "segregated_element": null, "method": "Periodic cells of alternating semiconductor and contact, each with two interfaces and its own orientation of the contact, which takes the strain. The learned potential PET-MAD chose each cell's endings and arrangement. Our DFT code then relaxed all but the semiconductor's middle in r²SCAN (PAW, 480 eV). A barrier joins r²SCAN's Fermi level to the bulk's HSE06 band edges through the electrostatic potential in that middle, with spin–orbit coupling in the valence edge. It and the interface energy are means of the cell's two interfaces. The interface energy is against the bulk semiconductor and the strained contact, whose strain energy is the learned potential's, at the chemical potentials given, which are in the middle of any range that is left free, and against the pure element for any added atoms. That with no reservoir has each cell at the potentials that favour it least, of those that the two crystals allow with the difference between the two mixed elements held as given. A relaxation has settled once its forces are under 0.12 eV/Å and the next step promises under 0.03 eV, or once they are under 0.35 eV/Å and two steps have gained under 0.03 eV.", "check_against_measurements": {"summary": "The calculated electron barriers were compared with 84 published values, for cleanly laid metals and a few silicides on 16 semiconductors, and their difference between two semiconductors under one contact was 0.42 eV off (root mean square), or 0.38 eV without two partly finished cases. Diamond, SiC, GaN and ZnO were then set aside, as their barriers had been 0.6 to 1.2 eV off in separate checks of changing the contact, and on the other eleven it was 0.30 eV off, against 0.58 eV for predicting none, with barriers that were 0.16 eV too low on average, and nearly 0.4 eV on ZnS, ZnTe and CdTe. The difference between two contacts on one III–V crystal was worse than predicting none, and so was that between two nitrides or other such compounds on Si or Ge. On Ge, counting a later comparison, six of the seven contacts that were calculated under 0.35 eV measure 0.49 to 0.60. The ordered alloys, InAs, GaSb, AlSb, AlP, BP, BAs, BeTe, CdSe, the polar faces of CdS, compound contacts on any of these but Si and Ge, hole barriers, interface energies and the effect of changing the face are unchecked.", "properties": {"electron barrier": {"bar": "missed, with an error in a change of 0.42 eV, against a bar of 0.40 and 1.50 for predicting no change, once two partly finished cases are counted", "least_change_taken_as_resolved": "0.45 eV"}}, "failed": {"a barrier's change between two contacts on one III–V crystal": "an error in a change of 0.22 eV, against a bar of 0.40 and 0.17 for predicting no change", "a barrier's change between two nitrides or other such compounds on Si or Ge": "an error in a change of 0.36 eV, against a bar of 0.40 and 0.26 for predicting no change"}}, "notes": ["every interface is clean and at 0 K; the search lets the outer 3 to 4 Å of each crystal mix, which for a reactive metal can take up most or all of the contact, as that may be only 11 Å thick", "the search is short and can miss the lowest arrangement, and the barriers have no image lowering or band bending", "the k-mesh is shifted to leave out the zone's centre, so states at a band's very edge aren't sampled; a negative barrier means that the Fermi level lies in the band, and its size is rough", "VASP supplied the band edges' small steps from the k-mesh to the true extrema, and the spin–orbit shift", "the two mixed elements' chemical potentials differ as the energies of formation of InP and GaP do, or as nearly as the contact allows", "InGaP₂ is an ordered crystal, which stands for the alloy with equal parts"], "caution": "Some of these results are doubtful; see the notes after them.", "electron_barrier_eV": 0.6, "hole_barrier_eV": 1.13, "hse06_band_gap_eV": 1.73, "interface_energy_J_per_m2": 1.6, "interface_energy_with_no_reservoir_J_per_m2": 1.69, "values_are": "means over the cells", "cells_without_a_result": 0, "barrier_standard_error_eV": 0.18, "barrier_standard_error_is": "from these cells' scatter", "chemical_potentials_against_the_elements_eV": {"In": -0.35, "Ga": -0.64, "P": -0.35, "Be": 0.0}, "cells": [{"contact_face": "(10-11)", "contact_strains_percent": [0.9, -1.6], "area_angstrom2": 45.7, "formula": "Be81Ga12In10P26", "electron_barrier_eV": 0.96, "hole_barrier_eV": 0.78, "interface_energy_J_per_m2": 1.51, "k_mesh": [4, 4, 1], "largest_force_eV_per_angstrom": 0.063, "relaxation_settled": true, "thickest_mixed_layer_angstrom": 0.3, "contact_atoms": 81, "contact_atoms_over_3.6_angstrom_from_the_semiconductors": 56, "structure_from_the_learned_potential": {"lattice_angstrom": [[4.002, 5.714, 0.0], [-4.002, 5.714, 0.0], [1.915, 3.217, 38.784]], "species": ["Be", "Be", "Be", "Be", "Be", "Be", "Be", "Be", "Be", "Be", "Be", "Be", "Be", "Be", "Be", "Be", "Be", "Be", "Be", "Be", "P", "P", "Be", "P", "P", "Ga", "Ga", "In", "In", "P", "P", "Ga", "P", "Ga", "P", "P", "In", "P", "In", "Ga", "P", "Ga", "P", "P", "In", "P", "In", "Ga", "P", "Ga", "P", "P", "In", "P", "In", "Ga", "P", "Ga", "P", "P", "P", "In", "In", "Ga", "Ga", "P", "P", "P", "Be", "P", "Be", "Be", "Be", "Be", "Be", "Be", "Be", "Be", "Be", "Be", "Be", "Be", "Be", "Be", "Be", "Be", "Be", "Be", "Be", "Be", "Be", "Be", "Be", "Be", "Be", "Be", "Be", "Be", "Be", "Be", "Be", "Be", "Be", "Be", "Be", "Be", "Be", "Be", "Be", "Be", "Be", "Be", "Be", "Be", "Be", "Be", "Be", "Be", "Be", "Be", "Be", "Be", "Be", "Be", "Be", "Be", "Be", "Be", "Be"], "cartesian_positions_angstrom": [[2.142, 7.041, -15.406], [-1.85, 3.631, -15.328], [-1.885, 8.22, -15.323], [-1.863, 5.923, -15.307], [2.148, 4.76, -15.304], [0.29, 3.677, -15.098], [0.294, 10.481, -15.065], [0.286, 8.187, -15.037], [0.293, 1.31, -15.056], [0.313, 5.932, -14.994], [-0.966, 7.087, -13.595], [-0.904, 2.493, -13.685], [-0.892, 4.791, -13.557], [-0.935, 9.293, -13.562], [3.074, 5.916, -13.549], [1.233, 9.264, -13.353], [1.291, 7.098, -13.385], [1.189, 4.767, -13.308], [-2.785, 5.984, -13.31], [-2.303, 8.192, -11.989], [0.09, 10.399, -12.008], [0.027, 3.913, -11.712], [2.315, 8.259, -11.678], [-1.969, 7.074, -10.16], [1.975, 7.011, -10.044], [-0.02, 5.648, -9.984], [0.024, 11.502, -9.862], [-1.996, 8.542, -8.062], [2.004, 8.554, -8.018], [0.005, 10.105, -7.974], [0.003, 4.392, -7.972], [4.002, 5.714, -6.003], [-2.001, 7.021, -6.003], [0.0, 5.714, -6.003], [2.001, 7.021, -6.003], [0.0, 10.119, -4.002], [2.001, 2.857, -4.002], [0.0, 4.406, -4.002], [-2.001, 2.857, -4.002], [4.002, 5.714, -2.001], [-2.001, 7.021, -2.001], [0.0, 5.714, -2.001], [2.001, 7.021, -2.001], [0.0, 10.119, 0.0], [2.001, 2.857, 0.0], [0.0, 4.406, 0.0], [-2.001, 2.857, 0.0], [4.002, 5.714, 2.001], [-2.001, 7.021, 2.001], [0.0, 5.714, 2.001], [2.001, 7.021, 2.001], [0.0, 10.119, 4.002], [2.001, 2.857, 4.002], [0.0, 4.406, 4.002], [-2.001, 2.857, 4.002], [4.002, 5.714, 6.003], [-2.001, 7.021, 6.003], [0.0, 5.714, 6.003], [2.001, 7.021, 6.003], [-0.009, 10.071, 7.944], [-0.006, 4.416, 7.972], [-2.034, 8.54, 8.06], [2.017, 8.527, 8.068], [-0.023, 11.357, 9.915], [-0.021, 5.76, 9.918], [-2.07, 7.027, 10.119], [2.028, 7.034, 10.165], [-0.14, 9.468, 11.609], [1.926, 8.616, 11.661], [-0.523, 4.459, 11.816], [-1.815, 8.073, 11.972], [2.448, 6.922, 13.182], [-1.459, 5.902, 13.123], [2.574, 4.537, 13.133], [0.544, 7.989, 13.334], [0.587, 3.386, 13.31], [0.641, 5.655, 13.343], [0.674, 1.163, 13.407], [0.707, 10.324, 13.408], [-0.546, 2.255, 14.842], [3.417, 5.741, 14.812], [-0.543, 6.832, 14.851], [-0.574, 4.58, 14.861], [-0.509, 9.189, 14.898], [1.629, 2.322, 15.068], [1.597, 6.859, 15.181], [-2.396, 5.705, 15.095], [1.587, 4.568, 15.082], [1.606, 9.096, 15.088], [0.367, 5.7, 16.575], [0.352, 3.422, 16.553], [0.367, 1.146, 16.541], [0.37, 10.273, 16.576], [0.356, 7.998, 16.552], [2.532, 5.696, 16.86], [-1.487, 9.133, 16.849], [-1.47, 6.845, 16.861], [-1.475, 4.573, 16.861], [2.526, 8.007, 16.861], [1.288, 4.562, 18.284], [1.287, 2.276, 18.268], [-2.72, 5.707, 18.269], [1.291, 9.143, 18.293], [1.29, 6.846, 18.273], [-0.555, 10.282, 18.588], [-0.55, 7.992, 18.576], [-0.557, 5.708, 18.591], [-0.553, 3.418, 18.58], [3.448, 6.85, 18.589], [2.213, 3.421, 19.993], [-1.792, 6.851, 19.994], [-1.789, 4.559, 19.998], [2.214, 7.995, 19.999], [2.21, 5.705, 20.0], [0.374, 9.132, 20.31], [0.368, 6.856, 20.293], [0.37, 4.56, 20.304], [0.368, 2.279, 20.296], [0.374, 11.417, 20.308], [-0.868, 7.998, 21.722], [-0.87, 5.716, 21.696], [-0.871, 3.406, 21.73], [3.14, 6.844, 21.72], [3.132, 4.559, 21.712], [1.288, 7.994, 22.011], [1.302, 5.707, 22.032], [1.291, 3.409, 22.003], [-2.702, 6.844, 22.01], [-2.702, 4.571, 22.036]]}, "structure_relaxed_in_r2scan": {"lattice_angstrom": [[4.002, 5.714, 0.0], [-4.002, 5.714, 0.0], [1.926, 3.201, 38.772]], "species": ["Be", "Be", "Be", "Be", "Be", "Be", "Be", "Be", "Be", "Be", "Be", "Be", "Be", "Be", "Be", "Be", "Be", "Be", "Be", "Be", "P", "P", "Be", "P", "P", "Ga", "Ga", "In", "In", "P", "P", "Ga", "P", "Ga", "P", "P", "In", "P", "In", "Ga", "P", "Ga", "P", "P", "In", "P", "In", "Ga", "P", "Ga", "P", "P", "In", "P", "In", "Ga", "P", "Ga", "P", "P", "P", "In", "In", "Ga", "Ga", "P", "P", "P", "Be", "P", "Be", "Be", "Be", "Be", "Be", "Be", "Be", "Be", "Be", "Be", "Be", "Be", "Be", "Be", "Be", "Be", "Be", "Be", "Be", "Be", "Be", "Be", "Be", "Be", "Be", "Be", "Be", "Be", "Be", "Be", "Be", "Be", "Be", "Be", "Be", "Be", "Be", "Be", "Be", "Be", "Be", "Be", "Be", "Be", "Be", "Be", "Be", "Be", "Be", "Be", "Be", "Be", "Be", "Be", "Be", "Be", "Be", "Be", "Be"], "cartesian_positions_angstrom": [[2.112, 7.067, -15.411], [-1.863, 3.675, -15.316], [-1.914, 8.241, -15.304], [-1.873, 5.974, -15.3], [2.133, 4.78, -15.288], [0.28, 3.714, -15.079], [0.271, 10.513, -15.057], [0.269, 8.223, -15.024], [0.269, 1.354, -15.044], [0.294, 5.953, -15.008], [-0.95, 7.104, -13.574], [-0.95, 2.534, -13.702], [-0.91, 4.805, -13.563], [-0.956, 9.317, -13.542], [3.056, 5.962, -13.542], [1.208, 9.286, -13.357], [1.269, 7.129, -13.395], [1.167, 4.885, -13.318], [-2.8, 6.011, -13.338], [-2.234, 8.124, -11.966], [0.089, 10.446, -12.025], [0.076, 3.838, -11.76], [2.316, 8.206, -11.708], [-1.931, 7.041, -10.148], [1.996, 6.995, -10.049], [0.011, 5.614, -9.987], [0.048, 11.487, -9.866], [-1.977, 8.525, -8.06], [2.011, 8.536, -8.025], [0.018, 10.096, -7.965], [0.015, 4.371, -7.973], [4.002, 5.714, -6.003], [-2.001, 7.021, -6.003], [0.0, 5.714, -6.003], [2.001, 7.021, -6.003], [0.0, 10.119, -4.002], [2.001, 2.857, -4.002], [0.0, 4.406, -4.002], [-2.001, 2.857, -4.002], [4.002, 5.714, -2.001], [-2.001, 7.021, -2.001], [0.0, 5.714, -2.001], [2.001, 7.021, -2.001], [0.0, 10.119, 0.0], [2.001, 2.857, 0.0], [0.0, 4.406, 0.0], [-2.001, 2.857, 0.0], [4.002, 5.714, 2.001], [-2.001, 7.021, 2.001], [0.0, 5.714, 2.001], [2.001, 7.021, 2.001], [0.0, 10.119, 4.002], [2.001, 2.857, 4.002], [0.0, 4.406, 4.002], [-2.001, 2.857, 4.002], [4.002, 5.714, 6.003], [-2.001, 7.021, 6.003], [0.0, 5.714, 6.003], [2.001, 7.021, 6.003], [-0.013, 10.058, 7.949], [-0.011, 4.407, 7.976], [-2.042, 8.528, 8.057], [2.017, 8.512, 8.07], [-0.037, 11.348, 9.917], [-0.032, 5.75, 9.933], [-2.085, 7.01, 10.118], [2.016, 7.025, 10.183], [-0.164, 9.423, 11.627], [1.929, 8.588, 11.701], [-0.565, 4.474, 11.857], [-1.859, 8.055, 11.965], [2.445, 6.908, 13.168], [-1.45, 5.927, 13.16], [2.581, 4.596, 13.118], [0.576, 7.994, 13.346], [0.587, 3.383, 13.317], [0.659, 5.643, 13.341], [0.673, 1.187, 13.408], [0.723, 10.321, 13.388], [-0.538, 2.274, 14.832], [3.429, 5.748, 14.797], [-0.526, 6.844, 14.853], [-0.557, 4.573, 14.851], [-0.502, 9.214, 14.871], [1.63, 2.318, 15.056], [1.623, 6.863, 15.187], [-2.393, 5.715, 15.082], [1.6, 4.569, 15.07], [1.611, 9.103, 15.051], [0.372, 5.699, 16.558], [0.368, 3.434, 16.556], [0.362, 1.155, 16.537], [0.381, 10.279, 16.566], [0.36, 8.014, 16.538], [2.538, 5.684, 16.846], [-1.48, 9.139, 16.846], [-1.466, 6.85, 16.859], [-1.462, 4.588, 16.869], [2.534, 8.037, 16.854], [1.292, 4.567, 18.282], [1.286, 2.286, 18.26], [-2.714, 5.716, 18.273], [1.294, 9.156, 18.281], [1.294, 6.855, 18.255], [-0.55, 10.3, 18.576], [-0.551, 8.002, 18.563], [-0.553, 5.719, 18.573], [-0.55, 3.426, 18.572], [3.46, 6.859, 18.588], [2.211, 3.436, 19.991], [-1.797, 6.86, 19.987], [-1.794, 4.572, 19.984], [2.215, 8.004, 19.981], [2.21, 5.721, 19.994], [0.375, 9.142, 20.297], [0.371, 6.868, 20.283], [0.371, 4.579, 20.306], [0.367, 2.293, 20.284], [0.373, 11.426, 20.295], [-0.871, 8.011, 21.701], [-0.876, 5.74, 21.689], [-0.88, 3.412, 21.715], [3.137, 6.858, 21.705], [3.124, 4.564, 21.708], [1.275, 8.017, 22.005], [1.29, 5.722, 22.019], [1.283, 3.41, 22.0], [-2.704, 6.865, 22.016], [-2.691, 4.584, 22.034]]}}, {"contact_face": "(0001)", "contact_strains_percent": [2.1, 0.9], "area_angstrom2": 91.5, "formula": "Be160Ga32In28P60", "electron_barrier_eV": 0.39, "hole_barrier_eV": 1.34, "interface_energy_J_per_m2": 1.65, "k_mesh": [4, 2, 1], "largest_force_eV_per_angstrom": 0.06, "relaxation_settled": true, "thickest_mixed_layer_angstrom": 0.0, "contact_atoms": 160, "contact_atoms_over_3.6_angstrom_from_the_semiconductors": 120, "structure_from_the_learned_potential": {"lattice_angstrom": [[8.004, 0.0, 0.0], [0.0, 11.427, 0.0], [1.226, 3.361, 44.444]], "species": ["Be", "Be", "Be", "Be", "Be", "Be", "Be", "Be", "Be", "Be", "Be", "Be", "Be", "Be", "Be", "Be", "Be", "Be", "Be", "Be", "Be", "Be", "Be", "Be", "Be", "Be", "Be", "Be", "Be", "Be", "Be", "Be", "Be", "Be", "Be", "Be", "Be", "Be", "Be", "Be", "P", "P", "P", "P", "Ga", "Ga", "Ga", "Ga", "In", "In", "In", "In", "P", "P", "P", "P", "P", "P", "P", "P", "Ga", "Ga", "Ga", "Ga", "In", "In", "In", "In", "P", "P", "P", "P", "Ga", "P", "Ga", "P", "Ga", "P", "Ga", "P", "P", "In", "P", "In", "P", "In", "P", "In", "Ga", "P", "Ga", "P", "Ga", "P", "Ga", "P", "P", "In", "P", "In", "P", "In", "P", "In", "Ga", "P", "Ga", "P", "Ga", "P", "Ga", "P", "P", "In", "P", "In", "P", "In", "P", "In", "Ga", "P", "Ga", "P", "Ga", "P", "Ga", "P", "P", "P", "P", "P", "In", "In", "In", "In", "Ga", "Ga", "Ga", "Ga", "P", "P", "P", "P", "P", "P", "P", "P", "In", "In", "In", "In", "Ga", "Ga", "Ga", "Ga", "P", "P", "P", "P", "Be", "Be", "Be", "Be", "Be", "Be", "Be", "Be", "Be", "Be", "Be", "Be", "Be", "Be", "Be", "Be", "Be", "Be", "Be", "Be", "Be", "Be", "Be", "Be", "Be", "Be", "Be", "Be", "Be", "Be", "Be", "Be", "Be", "Be", "Be", "Be", "Be", "Be", "Be", "Be", "Be", "Be", "Be", "Be", "Be", "Be", "Be", "Be", "Be", "Be", "Be", "Be", "Be", "Be", "Be", "Be", "Be", "Be", "Be", "Be", "Be", "Be", "Be", "Be", "Be", "Be", "Be", "Be", "Be", "Be", "Be", "Be", "Be", "Be", "Be", "Be", "Be", "Be", "Be", "Be", "Be", "Be", "Be", "Be", "Be", "Be", "Be", "Be", "Be", "Be", "Be", "Be", "Be", "Be", "Be", "Be", "Be", "Be", "Be", "Be", "Be", "Be", "Be", "Be", "Be", "Be", "Be", "Be", "Be", "Be", "Be", "Be", "Be", "Be", "Be", "Be", "Be", "Be", "Be", "Be"], "cartesian_positions_angstrom": [[3.735, 4.407, -17.818], [7.737, 4.407, -17.818], [3.698, 11.26, -17.779], [7.7, 11.26, -17.779], [5.712, 10.125, -17.776], [1.71, 10.125, -17.776], [1.698, 0.992, -17.763], [5.7, 0.992, -17.763], [5.724, 7.859, -17.763], [1.722, 7.859, -17.763], [7.724, 9.004, -17.76], [3.722, 9.004, -17.76], [5.724, 5.556, -17.757], [1.722, 5.556, -17.757], [3.72, 6.707, -17.744], [7.722, 6.707, -17.744], [5.733, 3.267, -17.743], [1.731, 3.267, -17.743], [3.708, 2.136, -17.736], [7.71, 2.136, -17.736], [3.059, 5.499, -16.041], [7.061, 5.499, -16.04], [1.024, 11.205, -16.02], [5.026, 11.205, -16.02], [4.999, 4.418, -15.995], [0.997, 4.418, -15.996], [7.056, 10.105, -15.981], [3.054, 10.105, -15.981], [3.052, 3.324, -15.973], [7.054, 3.324, -15.973], [3.029, 1.02, -15.967], [7.03, 1.02, -15.967], [5.073, 6.702, -15.962], [1.071, 6.702, -15.962], [5.028, 9.007, -15.958], [1.026, 9.007, -15.958], [7.026, 7.852, -15.918], [3.024, 7.852, -15.918], [5.057, 2.176, -15.912], [1.055, 2.176, -15.912], [1.862, 1.248, -14.074], [5.864, 1.248, -14.074], [2.158, 7.021, -14.04], [6.16, 7.02, -14.04], [7.896, 11.225, -13.939], [3.894, 11.225, -13.939], [0.116, 5.566, -13.929], [4.118, 5.566, -13.929], [2.097, 2.842, -12.058], [6.099, 2.842, -12.058], [1.926, 8.576, -12.024], [5.928, 8.576, -12.024], [4.103, 4.37, -11.946], [0.101, 4.37, -11.946], [7.928, 10.098, -11.924], [3.925, 10.098, -11.924], [6.017, 1.311, -10.036], [2.015, 1.311, -10.036], [2.004, 7.011, -10.032], [6.006, 7.01, -10.032], [4.013, 5.716, -9.964], [0.011, 5.716, -9.964], [4.007, 11.446, -9.954], [8.009, 11.446, -9.954], [2.013, 8.564, -8.005], [6.015, 8.564, -8.005], [6.0, 2.855, -8.003], [1.998, 2.855, -8.004], [4.015, 10.114, -8.0], [3.999, 4.4, -7.999], [8.001, 4.4, -7.999], [0.013, 10.114, -8.001], [8.004, 0.0, -6.003], [6.003, 7.021, -6.003], [8.004, 5.714, -6.003], [6.003, 1.308, -6.003], [4.002, 0.0, -6.003], [2.001, 7.021, -6.003], [4.002, 5.714, -6.003], [2.001, 1.308, -6.003], [8.004, 10.119, -4.002], [6.003, 8.57, -4.002], [8.004, 4.406, -4.002], [6.003, 2.857, -4.002], [4.002, 10.119, -4.002], [2.001, 8.57, -4.002], [4.002, 4.406, -4.002], [2.001, 2.857, -4.002], [8.004, 0.0, -2.001], [6.003, 7.021, -2.001], [8.004, 5.714, -2.001], [6.003, 1.308, -2.001], [4.002, 0.0, -2.001], [2.001, 7.021, -2.001], [4.002, 5.714, -2.001], [2.001, 1.308, -2.001], [8.004, 10.119, 0.0], [6.003, 8.57, 0.0], [8.004, 4.406, 0.0], [6.003, 2.857, 0.0], [4.002, 10.119, 0.0], [2.001, 8.57, 0.0], [4.002, 4.406, 0.0], [2.001, 2.857, 0.0], [8.004, 0.0, 2.001], [6.003, 7.021, 2.001], [8.004, 5.714, 2.001], [6.003, 1.308, 2.001], [4.002, 0.0, 2.001], [2.001, 7.021, 2.001], [4.002, 5.714, 2.001], [2.001, 1.308, 2.001], [8.004, 10.119, 4.002], [6.003, 8.57, 4.002], [8.004, 4.406, 4.002], [6.003, 2.857, 4.002], [4.002, 10.119, 4.002], [2.001, 8.57, 4.002], [4.002, 4.406, 4.002], [2.001, 2.857, 4.002], [8.004, 0.0, 6.003], [6.003, 7.021, 6.003], [8.004, 5.714, 6.003], [6.003, 1.308, 6.003], [4.002, 0.0, 6.003], [2.001, 7.021, 6.003], [4.002, 5.714, 6.003], [2.001, 1.308, 6.003], [4.007, 4.392, 7.994], [7.992, 10.108, 7.996], [0.005, 4.392, 7.993], [3.991, 10.108, 7.996], [6.007, 2.848, 8.006], [2.005, 2.848, 8.007], [5.992, 8.557, 8.008], [1.99, 8.557, 8.008], [3.997, 11.441, 9.95], [-0.005, 11.442, 9.95], [7.991, 5.7, 9.963], [3.989, 5.7, 9.963], [1.998, 6.995, 10.03], [6.0, 6.995, 10.03], [5.99, 1.305, 10.04], [1.988, 1.305, 10.04], [4.091, 10.081, 11.91], [0.089, 10.081, 11.91], [3.898, 4.357, 11.948], [7.9, 4.357, 11.948], [2.09, 8.563, 12.016], [6.092, 8.562, 12.016], [1.9, 2.827, 12.071], [5.902, 2.827, 12.071], [3.891, 5.563, 13.926], [7.893, 5.563, 13.926], [4.094, 11.192, 13.933], [0.092, 11.191, 13.933], [5.852, 7.018, 14.037], [1.85, 7.018, 14.037], [6.13, 1.208, 14.069], [2.128, 1.208, 14.069], [6.936, 2.124, 15.91], [2.934, 2.124, 15.91], [4.967, 7.796, 15.926], [0.964, 7.796, 15.926], [6.965, 8.951, 15.948], [2.963, 8.951, 15.948], [2.923, 6.637, 15.958], [6.925, 6.637, 15.958], [4.962, 0.961, 15.963], [0.96, 0.961, 15.963], [4.937, 3.265, 15.971], [0.935, 3.265, 15.971], [4.934, 10.054, 15.975], [0.932, 10.054, 15.975], [2.992, 4.362, 15.99], [6.994, 4.362, 15.99], [6.966, 11.15, 16.015], [2.964, 11.15, 16.015], [4.931, 5.436, 16.042], [0.929, 5.436, 16.042], [0.277, 2.074, 17.735], [4.279, 2.074, 17.735], [2.255, 3.207, 17.74], [6.257, 3.207, 17.74], [4.27, 6.646, 17.745], [0.268, 6.646, 17.745], [2.266, 5.497, 17.755], [6.268, 5.497, 17.755], [4.269, 8.945, 17.754], [0.267, 8.945, 17.754], [6.272, 7.798, 17.762], [2.27, 7.798, 17.762], [6.277, 10.065, 17.771], [2.288, 0.931, 17.762], [6.29, 0.931, 17.762], [2.275, 10.065, 17.771], [4.289, 11.199, 17.778], [0.287, 11.199, 17.778], [4.255, 4.348, 17.816], [0.253, 4.348, 17.816], [2.951, 8.926, 19.551], [6.953, 8.926, 19.551], [4.953, 10.067, 19.563], [2.954, 11.212, 19.549], [0.951, 10.067, 19.563], [6.956, 11.212, 19.549], [4.956, 0.925, 19.54], [2.949, 2.071, 19.54], [0.954, 0.925, 19.54], [6.951, 2.071, 19.54], [4.946, 3.21, 19.554], [2.937, 4.351, 19.56], [0.944, 3.21, 19.554], [6.939, 4.351, 19.56], [4.939, 5.496, 19.552], [2.94, 6.642, 19.535], [0.937, 5.496, 19.552], [6.942, 6.642, 19.535], [4.948, 7.788, 19.539], [0.946, 7.788, 19.539], [2.274, 10.066, 21.335], [6.276, 10.066, 21.335], [4.275, 11.21, 21.334], [2.272, 0.923, 21.328], [0.273, 11.21, 21.334], [6.274, 0.923, 21.328], [4.27, 2.067, 21.323], [2.27, 3.209, 21.331], [0.268, 2.067, 21.323], [6.272, 3.209, 21.331], [4.269, 4.352, 21.342], [2.266, 5.496, 21.328], [0.267, 4.352, 21.342], [6.268, 5.496, 21.328], [4.269, 6.639, 21.321], [2.272, 7.783, 21.329], [0.267, 6.639, 21.321], [6.274, 7.783, 21.329], [4.275, 8.924, 21.332], [0.273, 8.924, 21.332], [2.948, 8.922, 23.117], [6.95, 8.922, 23.117], [4.95, 10.066, 23.122], [2.947, 11.21, 23.112], [0.948, 10.066, 23.122], [6.949, 11.209, 23.112], [4.945, 0.923, 23.109], [2.942, 2.067, 23.109], [0.942, 0.923, 23.109], [6.944, 2.067, 23.109], [4.941, 3.21, 23.112], [2.94, 4.352, 23.115], [0.939, 3.21, 23.112], [6.942, 4.352, 23.115], [4.944, 5.495, 23.118], [2.944, 6.636, 23.109], [0.942, 5.495, 23.118], [6.946, 6.636, 23.109], [4.946, 7.778, 23.1], [0.944, 7.778, 23.1], [2.276, 10.066, 24.908], [6.278, 10.066, 24.908], [4.27, 11.212, 24.902], [2.264, 0.922, 24.889], [0.268, 11.212, 24.902], [6.266, 0.922, 24.889], [4.264, 2.063, 24.88], [2.26, 3.209, 24.894], [0.262, 2.063, 24.88], [6.262, 3.209, 24.894], [4.259, 4.35, 24.904], [2.263, 5.496, 24.902], [0.257, 4.35, 24.904], [6.265, 5.496, 24.902], [4.268, 6.634, 24.886], [2.276, 7.776, 24.882], [0.266, 6.634, 24.886], [6.278, 7.776, 24.882], [4.279, 8.921, 24.893], [0.277, 8.921, 24.893]]}, "structure_relaxed_in_r2scan": {"lattice_angstrom": [[8.004, 0.0, 0.0], [0.0, 11.427, 0.0], [1.255, 3.338, 44.483]], "species": ["Be", "Be", "Be", "Be", "Be", "Be", "Be", "Be", "Be", "Be", "Be", "Be", "Be", "Be", "Be", "Be", "Be", "Be", "Be", "Be", "Be", "Be", "Be", "Be", "Be", "Be", "Be", "Be", "Be", "Be", "Be", "Be", "Be", "Be", "Be", "Be", "Be", "Be", "Be", "Be", "P", "P", "P", "P", "Ga", "Ga", "Ga", "Ga", "In", "In", "In", "In", "P", "P", "P", "P", "P", "P", "P", "P", "Ga", "Ga", "Ga", "Ga", "In", "In", "In", "In", "P", "P", "P", "P", "Ga", "P", "Ga", "P", "Ga", "P", "Ga", "P", "P", "In", "P", "In", "P", "In", "P", "In", "Ga", "P", "Ga", "P", "Ga", "P", "Ga", "P", "P", "In", "P", "In", "P", "In", "P", "In", "Ga", "P", "Ga", "P", "Ga", "P", "Ga", "P", "P", "In", "P", "In", "P", "In", "P", "In", "Ga", "P", "Ga", "P", "Ga", "P", "Ga", "P", "P", "P", "P", "P", "In", "In", "In", "In", "Ga", "Ga", "Ga", "Ga", "P", "P", "P", "P", "P", "P", "P", "P", "In", "In", "In", "In", "Ga", "Ga", "Ga", "Ga", "P", "P", "P", "P", "Be", "Be", "Be", "Be", "Be", "Be", "Be", "Be", "Be", "Be", "Be", "Be", "Be", "Be", "Be", "Be", "Be", "Be", "Be", "Be", "Be", "Be", "Be", "Be", "Be", "Be", "Be", "Be", "Be", "Be", "Be", "Be", "Be", "Be", "Be", "Be", "Be", "Be", "Be", "Be", "Be", "Be", "Be", "Be", "Be", "Be", "Be", "Be", "Be", "Be", "Be", "Be", "Be", "Be", "Be", "Be", "Be", "Be", "Be", "Be", "Be", "Be", "Be", "Be", "Be", "Be", "Be", "Be", "Be", "Be", "Be", "Be", "Be", "Be", "Be", "Be", "Be", "Be", "Be", "Be", "Be", "Be", "Be", "Be", "Be", "Be", "Be", "Be", "Be", "Be", "Be", "Be", "Be", "Be", "Be", "Be", "Be", "Be", "Be", "Be", "Be", "Be", "Be", "Be", "Be", "Be", "Be", "Be", "Be", "Be", "Be", "Be", "Be", "Be", "Be", "Be", "Be", "Be", "Be", "Be"], "cartesian_positions_angstrom": [[3.727, 4.427, -17.817], [7.729, 4.427, -17.817], [3.68, 11.286, -17.803], [7.682, 11.286, -17.803], [5.687, 10.153, -17.808], [1.685, 10.153, -17.808], [1.681, 1.008, -17.769], [5.683, 1.008, -17.769], [5.724, 7.88, -17.766], [1.722, 7.88, -17.766], [7.718, 9.032, -17.782], [3.716, 9.032, -17.782], [5.718, 5.576, -17.774], [1.716, 5.576, -17.774], [3.711, 6.734, -17.753], [7.713, 6.734, -17.753], [5.72, 3.292, -17.773], [1.718, 3.292, -17.773], [3.69, 2.15, -17.748], [7.692, 2.15, -17.748], [3.059, 5.538, -16.045], [7.061, 5.538, -16.044], [1.006, 11.24, -16.054], [5.008, 11.24, -16.054], [5.001, 4.436, -15.996], [0.999, 4.436, -15.996], [7.046, 10.119, -15.997], [3.044, 10.119, -15.997], [3.04, 3.348, -16.001], [7.042, 3.348, -16.001], [3.0, 1.037, -15.976], [7.002, 1.037, -15.976], [5.075, 6.728, -15.975], [1.073, 6.728, -15.975], [5.022, 9.029, -15.999], [1.02, 9.029, -15.999], [7.019, 7.874, -15.903], [3.017, 7.874, -15.903], [5.053, 2.193, -15.906], [1.051, 2.193, -15.906], [1.857, 1.232, -14.024], [5.859, 1.232, -14.024], [2.19, 6.938, -14.0], [6.192, 6.938, -14.0], [7.892, 11.248, -13.951], [3.89, 11.248, -13.951], [0.159, 5.542, -13.926], [4.161, 5.542, -13.926], [2.104, 2.819, -12.048], [6.106, 2.819, -12.048], [1.941, 8.549, -12.054], [5.943, 8.549, -12.054], [4.111, 4.338, -11.924], [0.109, 4.338, -11.923], [7.937, 10.072, -11.932], [3.935, 10.072, -11.932], [6.012, 1.287, -10.021], [2.011, 1.286, -10.021], [2.014, 7.004, -10.029], [6.016, 7.004, -10.03], [4.024, 5.702, -9.977], [0.022, 5.702, -9.977], [4.003, 11.418, -9.97], [8.005, 11.418, -9.97], [2.013, 8.555, -8.023], [6.015, 8.555, -8.023], [6.003, 2.846, -8.02], [2.001, 2.846, -8.02], [4.014, 10.104, -7.985], [4.002, 4.395, -7.986], [8.004, 4.395, -7.986], [0.012, 10.104, -7.986], [8.004, 0.0, -6.003], [6.003, 7.021, -6.003], [8.004, 5.714, -6.003], [6.003, 1.308, -6.003], [4.002, 0.0, -6.003], [2.001, 7.021, -6.003], [4.002, 5.714, -6.003], [2.001, 1.308, -6.003], [8.004, 10.119, -4.002], [6.003, 8.57, -4.002], [8.004, 4.406, -4.002], [6.003, 2.857, -4.002], [4.002, 10.119, -4.002], [2.001, 8.57, -4.002], [4.002, 4.406, -4.002], [2.001, 2.857, -4.002], [8.004, 0.0, -2.001], [6.003, 7.021, -2.001], [8.004, 5.714, -2.001], [6.003, 1.308, -2.001], [4.002, 0.0, -2.001], [2.001, 7.021, -2.001], [4.002, 5.714, -2.001], [2.001, 1.308, -2.001], [8.004, 10.119, 0.0], [6.003, 8.57, 0.0], [8.004, 4.406, 0.0], [6.003, 2.857, 0.0], [4.002, 10.119, 0.0], [2.001, 8.57, 0.0], [4.002, 4.406, 0.0], [2.001, 2.857, 0.0], [8.004, 0.0, 2.001], [6.003, 7.021, 2.001], [8.004, 5.714, 2.001], [6.003, 1.308, 2.001], [4.002, 0.0, 2.001], [2.001, 7.021, 2.001], [4.002, 5.714, 2.001], [2.001, 1.308, 2.001], [8.004, 10.119, 4.002], [6.003, 8.57, 4.002], [8.004, 4.406, 4.002], [6.003, 2.857, 4.002], [4.002, 10.119, 4.002], [2.001, 8.57, 4.002], [4.002, 4.406, 4.002], [2.001, 2.857, 4.002], [8.004, 0.0, 6.003], [6.003, 7.021, 6.003], [8.004, 5.714, 6.003], [6.003, 1.308, 6.003], [4.002, 0.0, 6.003], [2.001, 7.021, 6.003], [4.002, 5.714, 6.003], [2.001, 1.308, 6.003], [4.002, 4.394, 7.984], [7.991, 10.104, 7.983], [-0.0, 4.394, 7.984], [3.989, 10.104, 7.983], [6.004, 2.847, 8.018], [2.002, 2.847, 8.018], [5.99, 8.557, 8.02], [1.988, 8.557, 8.02], [4.002, 11.424, 9.962], [0.0, 11.425, 9.962], [7.981, 5.701, 9.974], [3.979, 5.701, 9.974], [1.987, 7.001, 10.021], [5.989, 7.001, 10.021], [5.994, 1.292, 10.017], [1.992, 1.292, 10.017], [4.077, 10.072, 11.915], [0.074, 10.072, 11.915], [3.882, 4.342, 11.922], [7.884, 4.342, 11.922], [2.072, 8.553, 12.037], [6.074, 8.552, 12.037], [1.886, 2.823, 12.047], [5.888, 2.823, 12.047], [3.839, 5.556, 13.918], [7.842, 5.556, 13.918], [4.095, 11.238, 13.935], [0.093, 11.238, 13.935], [5.812, 6.953, 13.984], [1.81, 6.953, 13.984], [6.12, 1.219, 14.007], [2.118, 1.219, 14.007], [6.929, 2.128, 15.897], [2.927, 2.128, 15.897], [4.957, 7.805, 15.9], [0.955, 7.805, 15.9], [6.951, 8.956, 15.98], [2.949, 8.956, 15.98], [2.909, 6.648, 15.964], [6.911, 6.648, 15.964], [4.98, 0.962, 15.965], [0.978, 0.962, 15.965], [4.946, 3.278, 15.981], [0.944, 3.278, 15.981], [4.926, 10.055, 15.973], [0.923, 10.055, 15.973], [2.982, 4.369, 15.975], [6.984, 4.369, 15.975], [6.975, 11.17, 16.033], [2.973, 11.17, 16.033], [4.92, 5.461, 16.036], [0.918, 5.461, 16.036], [0.286, 2.073, 17.725], [4.288, 2.073, 17.725], [2.256, 3.218, 17.754], [6.258, 3.218, 17.754], [4.268, 6.658, 17.744], [0.266, 6.658, 17.744], [2.26, 5.5, 17.76], [6.262, 5.5, 17.76], [4.262, 8.955, 17.761], [0.26, 8.955, 17.761], [6.257, 7.806, 17.748], [2.255, 7.806, 17.748], [6.29, 10.076, 17.789], [2.294, 0.932, 17.75], [6.296, 0.932, 17.75], [2.288, 10.076, 17.789], [4.294, 11.207, 17.787], [0.292, 11.207, 17.787], [4.25, 4.355, 17.801], [0.247, 4.355, 17.801], [2.952, 8.938, 19.557], [6.954, 8.938, 19.557], [4.954, 10.07, 19.563], [2.959, 11.209, 19.555], [0.952, 10.07, 19.563], [6.961, 11.209, 19.555], [4.959, 0.936, 19.537], [2.951, 2.08, 19.527], [0.957, 0.936, 19.537], [6.953, 2.08, 19.527], [4.949, 3.214, 19.55], [2.938, 4.359, 19.559], [0.947, 3.214, 19.55], [6.94, 4.359, 19.559], [4.942, 5.503, 19.553], [2.94, 6.645, 19.534], [0.94, 5.503, 19.553], [6.942, 6.645, 19.534], [4.945, 7.792, 19.53], [0.943, 7.792, 19.53], [2.28, 10.072, 21.35], [6.282, 10.072, 21.35], [4.277, 11.212, 21.345], [2.277, 0.931, 21.328], [0.275, 11.212, 21.345], [6.279, 0.931, 21.328], [4.277, 2.071, 21.323], [2.271, 3.212, 21.335], [0.275, 2.071, 21.323], [6.273, 3.212, 21.335], [4.272, 4.36, 21.347], [2.274, 5.501, 21.34], [0.27, 4.36, 21.347], [6.276, 5.501, 21.34], [4.273, 6.641, 21.328], [2.272, 7.785, 21.327], [0.271, 6.641, 21.328], [6.274, 7.785, 21.327], [4.275, 8.931, 21.337], [0.273, 8.931, 21.337], [2.953, 8.927, 23.128], [6.955, 8.927, 23.128], [4.954, 10.066, 23.137], [2.954, 11.209, 23.131], [0.952, 10.066, 23.137], [6.956, 11.209, 23.131], [4.955, 0.931, 23.12], [2.945, 2.072, 23.112], [0.953, 0.931, 23.12], [6.947, 2.072, 23.112], [4.95, 3.21, 23.123], [2.948, 4.356, 23.134], [0.948, 3.21, 23.123], [6.95, 4.356, 23.134], [4.949, 5.497, 23.132], [2.951, 6.639, 23.12], [0.947, 5.497, 23.132], [6.953, 6.639, 23.12], [4.954, 7.783, 23.114], [0.952, 7.783, 23.114], [2.29, 10.064, 24.934], [6.292, 10.064, 24.934], [4.285, 11.211, 24.933], [2.276, 0.93, 24.903], [0.283, 11.211, 24.933], [6.278, 0.93, 24.903], [4.276, 2.064, 24.897], [2.267, 3.202, 24.909], [0.274, 2.064, 24.897], [6.269, 3.202, 24.909], [4.268, 4.357, 24.929], [2.272, 5.5, 24.932], [0.266, 4.357, 24.929], [6.274, 5.5, 24.932], [4.279, 6.634, 24.904], [2.288, 7.778, 24.903], [0.277, 6.634, 24.904], [6.29, 7.778, 24.903], [4.288, 8.922, 24.914], [0.286, 8.922, 24.914]]}}, {"contact_face": "(0001)", "contact_strains_percent": [1.0, -2.9], "area_angstrom2": 91.5, "formula": "Be167Ga31In28P60", "electron_barrier_eV": 0.47, "hole_barrier_eV": 1.27, "interface_energy_J_per_m2": 1.64, "rough_electron_barriers_at_the_semiconductors_upper_and_lower_faces_from_the_field_in_its_middle_eV": [0.36, 0.58], "k_mesh": [4, 4, 1], "largest_force_eV_per_angstrom": 0.038, "relaxation_settled": true, "thickest_mixed_layer_angstrom": 0.2, "contact_atoms": 167, "contact_atoms_over_3.6_angstrom_from_the_semiconductors": 126, "structure_from_the_learned_potential": {"lattice_angstrom": [[8.004, 5.714, 0.0], [-8.004, 5.714, 0.0], [-6.327, 0.493, 44.335]], "species": ["Be", "Be", "Be", "Be", "Be", "Be", "Be", "Be", "Be", "Be", "Be", "Be", "Be", "Be", "Be", "Be", "Be", "Be", "Be", "Be", "Be", "Be", "Be", "Be", "Be", "Be", "Be", "Be", "Be", "Be", "Be", "Be", "Be", "Be", "Be", "Be", "Be", "Be", "Be", "Be", "Be", "P", "P", "P", "P", "Ga", "Ga", "Ga", "Be", "In", "In", "In", "In", "P", "P", "P", "P", "P", "P", "P", "P", "Ga", "Ga", "Ga", "Ga", "In", "In", "In", "In", "P", "P", "P", "P", "Ga", "P", "Ga", "P", "Ga", "P", "Ga", "P", "P", "In", "P", "In", "P", "In", "P", "In", "Ga", "P", "Ga", "P", "Ga", "P", "Ga", "P", "P", "In", "P", "In", "P", "In", "P", "In", "Ga", "P", "Ga", "P", "Ga", "P", "Ga", "P", "P", "In", "P", "In", "P", "In", "P", "In", "Ga", "P", "Ga", "P", "Ga", "P", "Ga", "P", "P", "P", "P", "P", "In", "In", "In", "In", "Ga", "Ga", "Ga", "Ga", "P", "P", "P", "P", "P", "P", "P", "P", "In", "In", "In", "In", "Ga", "Ga", "Ga", "Ga", "P", "P", "P", "P", "Be", "Be", "Be", "Be", "Be", "Be", "Be", "Be", "Be", "Be", "Be", "Be", "Be", "Be", "Be", "Be", "Be", "Be", "Be", "Be", "Be", "Be", "Be", "Be", "Be", "Be", "Be", "Be", "Be", "Be", "Be", "Be", "Be", "Be", "Be", "Be", "Be", "Be", "Be", "Be", "Be", "Be", "Be", "Be", "Be", "Be", "Be", "Be", "Be", "Be", "Be", "Be", "Be", "Be", "Be", "Be", "Be", "Be", "Be", "Be", "Be", "Be", "Be", "Be", "Be", "Be", "Be", "Be", "Be", "Be", "Be", "Be", "Be", "Be", "Be", "Be", "Be", "Be", "Be", "Be", "Be", "Be", "Be", "Be", "Be", "Be", "Be", "Be", "Be", "Be", "Be", "Be", "Be", "Be", "Be", "Be", "Be", "Be", "Be", "Be", "Be", "Be", "Be", "Be", "Be", "Be", "Be", "Be", "Be", "Be", "Be", "Be", "Be", "Be", "Be", "Be", "Be", "Be", "Be", "Be", "Be", "Be", "Be", "Be", "Be"], "cartesian_positions_angstrom": [[3.458, 3.883, -17.736], [-3.413, 3.881, -17.736], [4.571, 5.779, -17.726], [-4.528, 5.778, -17.726], [0.022, 9.641, -17.703], [0.021, 5.752, -17.697], [-1.113, 3.854, -17.704], [1.157, 3.855, -17.703], [-3.387, 7.683, -17.686], [3.432, 7.684, -17.687], [2.304, 1.975, -17.681], [-2.259, 1.975, -17.678], [-2.243, 5.763, -17.675], [2.286, 5.764, -17.675], [1.158, 7.706, -17.656], [-1.114, 7.707, -17.656], [0.022, 1.963, -17.643], [-6.844, 5.807, -17.641], [6.89, 5.807, -17.639], [2.302, 9.616, -17.649], [-2.258, 9.616, -17.648], [-4.513, 8.334, -15.96], [4.559, 8.332, -15.956], [-2.268, 4.41, -15.929], [2.318, 4.411, -15.926], [3.377, 6.384, -15.92], [-3.334, 6.383, -15.916], [5.602, 6.385, -15.91], [-5.555, 6.387, -15.912], [0.023, 8.374, -15.9], [-4.496, 4.469, -15.908], [4.543, 4.472, -15.907], [0.023, 4.37, -15.883], [-1.105, 6.358, -15.864], [1.146, 6.357, -15.863], [1.128, 10.206, -15.837], [-1.081, 10.203, -15.835], [-2.255, 8.303, -15.768], [2.302, 8.304, -15.767], [-1.198, 2.491, -15.75], [1.244, 2.488, -15.753], [-2.156, 7.006, -14.004], [2.189, 7.006, -14.003], [-6.367, 6.87, -13.984], [6.393, 6.879, -13.975], [0.014, 5.666, -13.873], [-4.232, 5.681, -13.857], [4.259, 5.682, -13.856], [0.009, 11.218, -13.742], [2.008, 2.861, -12.109], [-1.98, 2.87, -12.102], [1.984, 8.587, -11.968], [-1.961, 8.585, -11.966], [0.012, 10.095, -11.965], [-4.005, 4.378, -11.955], [4.03, 4.377, -11.954], [0.017, 4.422, -11.936], [6.016, 7.04, -10.061], [-6.0, 7.038, -10.061], [2.022, 6.998, -10.005], [-2.003, 6.996, -10.005], [0.006, 11.421, -9.993], [-4.013, 5.719, -9.963], [4.027, 5.719, -9.962], [0.009, 5.726, -9.936], [2.009, 2.845, -8.016], [-2.001, 2.845, -8.015], [2.002, 8.573, -7.998], [-1.991, 8.572, -7.998], [0.006, 10.127, -8.0], [-3.998, 4.4, -7.997], [4.008, 4.399, -7.996], [0.005, 4.391, -7.99], [-4.002, 5.714, -6.003], [2.001, 7.021, -6.003], [8.004, 5.714, -6.003], [-2.001, 7.021, -6.003], [0.0, 5.714, -6.003], [6.003, 7.021, -6.003], [4.002, 5.714, -6.003], [-6.003, 7.021, -6.003], [-4.002, 4.406, -4.002], [2.001, 8.57, -4.002], [0.0, 10.119, -4.002], [-2.001, 8.57, -4.002], [0.0, 4.406, -4.002], [-2.001, 2.857, -4.002], [4.002, 4.406, -4.002], [2.001, 2.857, -4.002], [-4.002, 5.714, -2.001], [2.001, 7.021, -2.001], [8.004, 5.714, -2.001], [-2.001, 7.021, -2.001], [0.0, 5.714, -2.001], [6.003, 7.021, -2.001], [4.002, 5.714, -2.001], [-6.003, 7.021, -2.001], [-4.002, 4.406, 0.0], [2.001, 8.57, 0.0], [0.0, 10.119, 0.0], [-2.001, 8.57, 0.0], [0.0, 4.406, 0.0], [-2.001, 2.857, 0.0], [4.002, 4.406, 0.0], [2.001, 2.857, 0.0], [-4.002, 5.714, 2.001], [2.001, 7.021, 2.001], [8.004, 5.714, 2.001], [-2.001, 7.021, 2.001], [0.0, 5.714, 2.001], [6.003, 7.021, 2.001], [4.002, 5.714, 2.001], [-6.003, 7.021, 2.001], [-4.002, 4.406, 4.002], [2.001, 8.57, 4.002], [0.0, 10.119, 4.002], [-2.001, 8.57, 4.002], [0.0, 4.406, 4.002], [-2.001, 2.857, 4.002], [4.002, 4.406, 4.002], [2.001, 2.857, 4.002], [-4.002, 5.714, 6.003], [2.001, 7.021, 6.003], [8.004, 5.714, 6.003], [-2.001, 7.021, 6.003], [0.0, 5.714, 6.003], [6.003, 7.021, 6.003], [4.002, 5.714, 6.003], [-6.003, 7.021, 6.003], [3.998, 4.39, 7.988], [-0.002, 10.107, 7.995], [-0.006, 4.394, 7.996], [-4.007, 4.408, 8.004], [-2.009, 2.853, 8.002], [1.999, 8.566, 8.002], [-2.004, 8.558, 8.008], [1.995, 2.844, 8.008], [3.992, 5.723, 9.932], [0.016, 11.425, 9.957], [-0.035, 5.711, 9.959], [-4.012, 5.719, 9.983], [6.01, 6.984, 10.008], [1.976, 6.985, 10.01], [-2.013, 7.036, 10.057], [-6.009, 7.036, 10.058], [-4.012, 4.3, 11.909], [3.989, 4.425, 11.927], [0.037, 10.091, 11.952], [-0.059, 4.377, 11.955], [-2.02, 2.801, 12.009], [1.996, 8.516, 12.012], [-2.008, 8.613, 12.058], [1.984, 2.897, 12.062], [-0.244, 5.625, 13.898], [0.209, 11.337, 13.898], [3.985, 5.608, 13.905], [-4.012, 5.371, 13.973], [-2.287, 6.998, 14.001], [-5.742, 6.99, 14.003], [6.154, 6.952, 14.063], [1.816, 6.952, 14.065], [2.777, 2.488, 15.785], [-2.807, 8.2, 15.787], [-1.748, 2.532, 15.847], [1.72, 8.245, 15.849], [3.989, 4.356, 15.891], [5.089, 6.284, 15.904], [2.886, 6.283, 15.908], [-1.572, 6.278, 15.908], [-6.463, 6.279, 15.908], [-0.546, 4.381, 15.921], [0.519, 10.094, 15.922], [-5.146, 4.433, 15.932], [-2.886, 4.432, 15.934], [0.534, 2.525, 15.942], [-0.563, 8.239, 15.942], [3.987, 8.279, 15.953], [-1.723, 10.073, 15.956], [1.698, 4.357, 15.958], [0.618, 6.293, 15.977], [7.358, 6.293, 15.98], [-4.018, 8.728, 17.623], [-6.296, 5.011, 17.694], [-1.736, 5.01, 17.695], [-2.884, 6.866, 17.684], [-5.151, 6.868, 17.686], [-1.733, 8.766, 17.698], [-2.876, 3.099, 17.705], [1.704, 3.054, 17.7], [3.989, 6.902, 17.705], [2.848, 8.813, 17.707], [-0.559, 6.911, 17.712], [2.853, 4.97, 17.714], [5.122, 4.969, 17.713], [0.531, 1.198, 17.713], [0.578, 8.81, 17.726], [-0.605, 3.096, 17.728], [-0.595, 10.694, 17.739], [0.566, 4.98, 17.74], [6.248, 6.906, 17.748], [1.728, 6.906, 17.75], [-4.018, 4.985, 17.755], [0.567, 6.292, 19.509], [-0.579, 8.202, 19.503], [-2.871, 8.185, 19.489], [3.987, 4.361, 19.516], [2.85, 6.274, 19.5], [1.708, 8.196, 19.514], [0.559, 10.106, 19.522], [-1.73, 10.09, 19.506], [5.125, 6.273, 19.498], [3.988, 8.196, 19.502], [-5.162, 4.388, 19.517], [7.408, 6.291, 19.508], [-1.738, 2.483, 19.511], [-2.872, 4.389, 19.516], [-4.018, 6.291, 19.474], [-6.308, 6.296, 19.494], [0.55, 2.488, 19.506], [-0.588, 4.393, 19.524], [-1.726, 6.297, 19.493], [2.84, 2.472, 19.491], [1.7, 4.377, 19.508], [0.561, 4.98, 21.297], [-0.583, 6.883, 21.283], [-2.873, 6.88, 21.282], [-4.017, 8.783, 21.279], [2.846, 4.977, 21.291], [1.706, 6.882, 21.301], [0.56, 8.788, 21.294], [-1.73, 8.783, 21.285], [5.129, 4.976, 21.287], [3.988, 6.88, 21.283], [2.846, 8.79, 21.292], [-0.589, 10.692, 21.294], [6.271, 6.882, 21.293], [-2.874, 3.076, 21.288], [-4.017, 4.982, 21.294], [-6.305, 4.981, 21.285], [0.555, 1.17, 21.284], [-0.587, 3.077, 21.295], [-1.727, 4.982, 21.286], [-5.161, 6.882, 21.283], [1.702, 3.072, 21.289], [0.559, 6.285, 23.083], [-0.589, 8.186, 23.071], [-2.879, 8.189, 23.07], [3.985, 4.376, 23.078], [2.843, 6.283, 23.081], [1.701, 8.187, 23.087], [0.556, 10.087, 23.072], [-1.73, 10.089, 23.058], [5.132, 6.283, 23.071], [3.989, 8.187, 23.071], [-5.161, 4.374, 23.071], [7.421, 6.282, 23.077], [-1.727, 2.476, 23.076], [-2.875, 4.378, 23.06], [-4.022, 6.283, 23.073], [-6.305, 6.285, 23.067], [0.558, 2.476, 23.078], [-0.585, 4.38, 23.082], [-1.733, 6.286, 23.069], [2.841, 2.475, 23.076], [1.7, 4.379, 23.066], [0.556, 4.982, 24.857], [-0.589, 6.871, 24.859], [-2.888, 6.875, 24.854], [-4.024, 8.788, 24.869], [2.846, 4.982, 24.856], [1.701, 6.875, 24.903], [0.56, 8.776, 24.868], [-1.734, 8.772, 24.853], [5.132, 4.968, 24.836], [3.991, 6.871, 24.859], [2.84, 8.777, 24.868], [-0.584, 10.682, 24.847], [6.289, 6.876, 24.856], [-2.869, 3.06, 24.854], [-4.02, 4.969, 24.847], [-6.304, 4.972, 24.829], [0.562, 1.168, 24.867], [-0.58, 3.076, 24.872], [-1.731, 4.97, 24.837], [-5.166, 6.882, 24.865], [1.701, 3.084, 24.869]]}, "structure_relaxed_in_r2scan": {"lattice_angstrom": [[8.004, 5.714, 0.0], [-8.004, 5.714, 0.0], [-6.324, 0.52, 44.302]], "species": ["Be", "Be", "Be", "Be", "Be", "Be", "Be", "Be", "Be", "Be", "Be", "Be", "Be", "Be", "Be", "Be", "Be", "Be", "Be", "Be", "Be", "Be", "Be", "Be", "Be", "Be", "Be", "Be", "Be", "Be", "Be", "Be", "Be", "Be", "Be", "Be", "Be", "Be", "Be", "Be", "Be", "P", "P", "P", "P", "Ga", "Ga", "Ga", "Be", "In", "In", "In", "In", "P", "P", "P", "P", "P", "P", "P", "P", "Ga", "Ga", "Ga", "Ga", "In", "In", "In", "In", "P", "P", "P", "P", "Ga", "P", "Ga", "P", "Ga", "P", "Ga", "P", "P", "In", "P", "In", "P", "In", "P", "In", "Ga", "P", "Ga", "P", "Ga", "P", "Ga", "P", "P", "In", "P", "In", "P", "In", "P", "In", "Ga", "P", "Ga", "P", "Ga", "P", "Ga", "P", "P", "In", "P", "In", "P", "In", "P", "In", "Ga", "P", "Ga", "P", "Ga", "P", "Ga", "P", "P", "P", "P", "P", "In", "In", "In", "In", "Ga", "Ga", "Ga", "Ga", "P", "P", "P", "P", "P", "P", "P", "P", "In", "In", "In", "In", "Ga", "Ga", "Ga", "Ga", "P", "P", "P", "P", "Be", "Be", "Be", "Be", "Be", "Be", "Be", "Be", "Be", "Be", "Be", "Be", "Be", "Be", "Be", "Be", "Be", "Be", "Be", "Be", "Be", "Be", "Be", "Be", "Be", "Be", "Be", "Be", "Be", "Be", "Be", "Be", "Be", "Be", "Be", "Be", "Be", "Be", "Be", "Be", "Be", "Be", "Be", "Be", "Be", "Be", "Be", "Be", "Be", "Be", "Be", "Be", "Be", "Be", "Be", "Be", "Be", "Be", "Be", "Be", "Be", "Be", "Be", "Be", "Be", "Be", "Be", "Be", "Be", "Be", "Be", "Be", "Be", "Be", "Be", "Be", "Be", "Be", "Be", "Be", "Be", "Be", "Be", "Be", "Be", "Be", "Be", "Be", "Be", "Be", "Be", "Be", "Be", "Be", "Be", "Be", "Be", "Be", "Be", "Be", "Be", "Be", "Be", "Be", "Be", "Be", "Be", "Be", "Be", "Be", "Be", "Be", "Be", "Be", "Be", "Be", "Be", "Be", "Be", "Be", "Be", "Be", "Be", "Be", "Be"], "cartesian_positions_angstrom": [[3.455, 3.884, -17.708], [-3.419, 3.88, -17.709], [4.57, 5.774, -17.716], [-4.526, 5.771, -17.718], [0.023, 9.64, -17.684], [0.02, 5.734, -17.7], [-1.118, 3.843, -17.678], [1.156, 3.846, -17.682], [-3.389, 7.673, -17.66], [3.426, 7.672, -17.66], [2.294, 1.963, -17.657], [-2.254, 1.958, -17.657], [-2.242, 5.755, -17.66], [2.28, 5.756, -17.661], [1.162, 7.689, -17.644], [-1.12, 7.689, -17.648], [0.021, 1.948, -17.617], [-6.852, 5.799, -17.624], [6.892, 5.801, -17.626], [2.298, 9.617, -17.637], [-2.257, 9.616, -17.639], [-4.517, 8.34, -15.944], [4.558, 8.339, -15.949], [-2.267, 4.413, -15.917], [2.304, 4.412, -15.922], [3.37, 6.377, -15.908], [-3.33, 6.377, -15.907], [5.618, 6.377, -15.896], [-5.576, 6.38, -15.901], [0.019, 8.37, -15.917], [-4.508, 4.47, -15.894], [4.548, 4.471, -15.895], [0.017, 4.372, -15.876], [-1.11, 6.361, -15.867], [1.147, 6.36, -15.865], [1.12, 10.203, -15.827], [-1.081, 10.204, -15.826], [-2.255, 8.321, -15.763], [2.296, 8.321, -15.763], [-1.202, 2.518, -15.747], [1.242, 2.519, -15.746], [-2.171, 6.988, -13.996], [2.203, 6.984, -13.998], [-6.388, 6.909, -13.963], [6.416, 6.913, -13.955], [0.014, 5.638, -13.9], [-4.275, 5.693, -13.866], [4.308, 5.69, -13.865], [0.012, 11.213, -13.808], [2.006, 2.878, -12.108], [-1.982, 2.882, -12.104], [1.982, 8.587, -11.996], [-1.959, 8.587, -11.994], [0.012, 10.102, -11.999], [-4.016, 4.381, -11.95], [4.039, 4.379, -11.95], [0.013, 4.428, -11.925], [6.018, 7.037, -10.061], [-6.002, 7.038, -10.062], [2.019, 7.006, -10.014], [-2.003, 7.004, -10.014], [0.008, 11.41, -10.023], [-4.015, 5.717, -9.98], [4.029, 5.718, -9.98], [0.009, 5.73, -9.949], [2.009, 2.842, -8.031], [-1.999, 2.842, -8.031], [2.001, 8.57, -8.016], [-1.992, 8.569, -8.016], [0.004, 10.128, -8.0], [-4.0, 4.401, -7.99], [4.009, 4.402, -7.991], [0.005, 4.393, -7.982], [-4.002, 5.714, -6.003], [2.001, 7.021, -6.003], [8.004, 5.714, -6.003], [-2.001, 7.021, -6.003], [0.0, 5.714, -6.003], [6.003, 7.021, -6.003], [4.002, 5.714, -6.003], [-6.003, 7.021, -6.003], [-4.002, 4.406, -4.002], [2.001, 8.57, -4.002], [0.0, 10.119, -4.002], [-2.001, 8.57, -4.002], [0.0, 4.406, -4.002], [-2.001, 2.857, -4.002], [4.002, 4.406, -4.002], [2.001, 2.857, -4.002], [-4.002, 5.714, -2.001], [2.001, 7.021, -2.001], [8.004, 5.714, -2.001], [-2.001, 7.021, -2.001], [0.0, 5.714, -2.001], [6.003, 7.021, -2.001], [4.002, 5.714, -2.001], [-6.003, 7.021, -2.001], [-4.002, 4.406, 0.0], [2.001, 8.57, 0.0], [0.0, 10.119, 0.0], [-2.001, 8.57, 0.0], [0.0, 4.406, 0.0], [-2.001, 2.857, 0.0], [4.002, 4.406, 0.0], [2.001, 2.857, 0.0], [-4.002, 5.714, 2.001], [2.001, 7.021, 2.001], [8.004, 5.714, 2.001], [-2.001, 7.021, 2.001], [0.0, 5.714, 2.001], [6.003, 7.021, 2.001], [4.002, 5.714, 2.001], [-6.003, 7.021, 2.001], [-4.002, 4.406, 4.002], [2.001, 8.57, 4.002], [0.0, 10.119, 4.002], [-2.001, 8.57, 4.002], [0.0, 4.406, 4.002], [-2.001, 2.857, 4.002], [4.002, 4.406, 4.002], [2.001, 2.857, 4.002], [-4.002, 5.714, 6.003], [2.001, 7.021, 6.003], [8.004, 5.714, 6.003], [-2.001, 7.021, 6.003], [0.0, 5.714, 6.003], [6.003, 7.021, 6.003], [4.002, 5.714, 6.003], [-6.003, 7.021, 6.003], [3.997, 4.388, 7.984], [0.001, 10.103, 7.99], [-0.01, 4.39, 7.99], [-4.007, 4.402, 7.996], [-2.009, 2.843, 8.022], [2.0, 8.556, 8.022], [-2.004, 8.55, 8.028], [1.995, 2.836, 8.028], [3.994, 5.714, 9.955], [0.02, 11.406, 9.979], [-0.036, 5.694, 9.979], [-4.01, 5.693, 10.002], [6.015, 6.978, 10.015], [1.974, 6.977, 10.015], [-2.017, 7.023, 10.06], [-6.004, 7.022, 10.061], [-4.014, 4.27, 11.913], [3.992, 4.414, 11.933], [0.03, 10.079, 11.96], [-0.053, 4.368, 11.961], [-2.004, 2.79, 12.033], [1.98, 8.503, 12.033], [-2.012, 8.6, 12.078], [1.989, 2.889, 12.076], [-0.256, 5.62, 13.925], [0.228, 11.337, 13.923], [3.988, 5.586, 13.939], [-4.019, 5.356, 13.981], [-2.297, 6.974, 13.991], [-5.741, 6.983, 13.993], [6.158, 6.928, 14.056], [1.826, 6.931, 14.057], [2.765, 2.486, 15.789], [-2.794, 8.199, 15.788], [-1.761, 2.54, 15.827], [1.733, 8.255, 15.83], [3.989, 4.341, 15.904], [5.096, 6.279, 15.933], [2.881, 6.281, 15.935], [-1.575, 6.297, 15.937], [-6.458, 6.294, 15.937], [-0.562, 4.388, 15.922], [0.536, 10.1, 15.917], [-5.16, 4.419, 15.934], [-2.872, 4.417, 15.932], [0.516, 2.54, 15.95], [-0.543, 8.255, 15.951], [3.992, 8.272, 15.972], [-1.727, 10.055, 15.964], [1.701, 4.345, 15.963], [0.625, 6.308, 15.983], [7.354, 6.305, 15.989], [-4.017, 8.721, 17.637], [-6.276, 5.021, 17.704], [-1.755, 5.024, 17.703], [-2.878, 6.868, 17.69], [-5.16, 6.868, 17.686], [-1.734, 8.761, 17.691], [-2.884, 3.106, 17.712], [1.702, 3.05, 17.691], [3.99, 6.909, 17.716], [2.856, 8.817, 17.71], [-0.555, 6.914, 17.714], [2.856, 4.961, 17.721], [5.118, 4.96, 17.718], [0.525, 1.2, 17.718], [0.588, 8.814, 17.714], [-0.61, 3.103, 17.712], [-0.587, 10.694, 17.736], [0.562, 4.984, 17.736], [6.247, 6.901, 17.749], [1.73, 6.904, 17.748], [-4.019, 4.979, 17.746], [0.57, 6.296, 19.502], [-0.583, 8.208, 19.488], [-2.866, 8.193, 19.48], [3.988, 4.364, 19.511], [2.853, 6.278, 19.499], [1.709, 8.199, 19.497], [0.561, 10.109, 19.514], [-1.728, 10.092, 19.499], [5.124, 6.275, 19.498], [3.993, 8.207, 19.498], [-5.157, 4.393, 19.518], [7.408, 6.292, 19.507], [-1.738, 2.487, 19.498], [-2.876, 4.395, 19.512], [-4.018, 6.298, 19.468], [-6.31, 6.297, 19.494], [0.551, 2.491, 19.494], [-0.59, 4.398, 19.517], [-1.726, 6.302, 19.495], [2.837, 2.479, 19.48], [1.699, 4.379, 19.499], [0.56, 4.985, 21.291], [-0.584, 6.894, 21.275], [-2.871, 6.891, 21.286], [-4.018, 8.789, 21.274], [2.843, 4.984, 21.287], [1.706, 6.895, 21.296], [0.558, 8.796, 21.282], [-1.73, 8.792, 21.28], [5.131, 4.985, 21.281], [3.99, 6.891, 21.275], [2.846, 8.798, 21.283], [-0.586, 10.697, 21.292], [6.272, 6.894, 21.294], [-2.876, 3.09, 21.284], [-4.019, 4.988, 21.293], [-6.306, 4.989, 21.277], [0.555, 1.179, 21.283], [-0.583, 3.088, 21.284], [-1.729, 4.993, 21.279], [-5.17, 6.89, 21.284], [1.697, 3.083, 21.284], [0.564, 6.294, 23.072], [-0.589, 8.195, 23.06], [-2.877, 8.196, 23.066], [3.985, 4.389, 23.077], [2.841, 6.293, 23.071], [1.701, 8.193, 23.068], [0.556, 10.095, 23.067], [-1.732, 10.096, 23.052], [5.137, 6.286, 23.062], [3.992, 8.198, 23.062], [-5.157, 4.384, 23.066], [7.418, 6.287, 23.072], [-1.728, 2.485, 23.07], [-2.875, 4.39, 23.058], [-4.021, 6.288, 23.066], [-6.303, 6.283, 23.062], [0.557, 2.486, 23.066], [-0.583, 4.393, 23.077], [-1.736, 6.288, 23.064], [2.845, 2.486, 23.068], [1.701, 4.392, 23.054], [0.556, 4.994, 24.852], [-0.592, 6.884, 24.847], [-2.888, 6.891, 24.851], [-4.023, 8.807, 24.862], [2.846, 4.995, 24.848], [1.702, 6.892, 24.89], [0.559, 8.786, 24.856], [-1.731, 8.792, 24.851], [5.134, 4.988, 24.831], [3.994, 6.884, 24.844], [2.84, 8.787, 24.857], [-0.588, 10.697, 24.842], [6.289, 6.892, 24.852], [-2.872, 3.081, 24.854], [-4.021, 4.984, 24.839], [-6.306, 4.978, 24.827], [0.561, 1.177, 24.854], [-0.577, 3.093, 24.863], [-1.73, 4.987, 24.831], [-5.17, 6.891, 24.855], [1.699, 3.104, 24.861]]}}], "notes_on_the_results": {"notes": ["in cell 1 the two interfaces together are rich in the semiconductor's anions, as the search could choose among a face's endings and add atoms; a real contact with fewer to draw on could have another barrier", "the search could add or remove atoms at the chemical potentials given, as if from a reservoir, and the interface energy includes what that gained; had the two crystals been their only source, with pure elements left over or the alloy's proportions shifted, the same cells would give 1.69 J/m², or less if those elements reacted in turn"]}, "run_times": ["structure search with the learned potential PET-MAD, 5 runs (129 to 286 atoms): 684 to 2,178 s each on 16 vCPUs (AMD EPYC).", "r²SCAN relaxation in our DFT code, 3 runs (129 to 286 atoms): 98 to 716 s each on 16 vCPUs (AMD EPYC, Intel Xeon).", "r²SCAN single point in our DFT code (129 atoms): 579 s on 16 vCPUs (AMD EPYC).", "r²SCAN single point in our DFT code (280 atoms): 207 s on 16 vCPUs (AMD EPYC).", "r²SCAN single point in our DFT code (286 atoms): 268 s on 60 vCPUs (AMD EPYC)."]}